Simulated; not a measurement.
{"material": "ZrO2 with Sb on 6.25% of the cation sites and compensating vacancies on 1.56% of the O sites, stress-free", "series": ["ZrO2 with 2 X on cation sites and 1 anion vacancy, in a cell of 32 formula units, stress-free: the element X changes", "Fluorite oxides with 2 Sb on cation sites and 1 anion vacancy, in a cell of 32 formula units, stress-free: the host changes", "ZrO2 with 2n Sb on cation sites and n anion vacancies, in a cell of 32 formula units, stress-free: the number n changes"], "method": "Plane-wave PAW DFT in our DFT code, with static nuclei, in a neutral periodic cell of 32 formula units, Zr30Sb2O63. Structures were searched with the learned potential PET-MAD, which also proposed the steps, and relaxed on r²SCAN+rVV10's forces at the k-point (¼, ¼, ¼). Values in r²SCAN, PBEsol and LDA are each relaxed again in that functional, on its own lattice, and HSE06's are single points on the r²SCAN+rVV10 structures. Energies, gaps and charges are taken on four k-points that include Γ, after a search for lower electronic states, which also tries spin in the main method, and in the others if the gap is narrow. A gap is between the last filled and the first empty level there, a defect's included. The smooth cutoff is centred at 570 eV, or 510 eV in HSE06. The cell's edges are free and its angles held. The polar phase's long axis is a, its polar and spacer layers alternate along b, and its polar axis is c. Space groups are those of the pure oxides. The starting state was tested for a plateau by relaxing its atoms further, towards 0.001 eV/Å, and then its cell if they moved, and any fall of over 0.5 meV per formula unit was kept. The reversed states and any minimum on a route weren't tested so. The cations are in one fixed quasi-random arrangement. Coordinations are Hoppe's effective ones, with their weighted bond lengths. The dopants' and vacancies' sites aren't searched again in the reversed state, so it can differ in energy. Uniform reversal is a climbing elastic band on which the rows of anions along c are held in step, as is the ions' net shift along a and b. The atoms are otherwise free. A barrier is its top over the starting state. That top wasn't tested for a second unstable direction, so a lower way may lie beside it. The polarisation is half the charge that a reversal moves along c, by Berry phases. Those phases, and the images' and the reversed state's energies, are at (¼, ¼, ¼). The steepest slope is the field along c at which the band's own path would run downhill throughout. Nothing is relaxed in a field, so it only estimates the intrinsic coercive field. Real films switch by nuclei and moving walls, at lower fields. The free path holds no atoms, and its barrier depends on the cell's size. It was searched with PET-MAD, on which its way between the saddles rests. The other methods have only the saddle that is highest in the main one.", "known_errors": ["The checks against measurements give mean differences, for r²SCAN+rVV10 unless another method is named. Our marks were set beforehand. A value's is in brackets, and changes between compositions or stresses have to be within 50% of their size, with 80% going the right way.", "The polarisation by the tetragonal route, against spontaneous ones inferred from Y-doped HfO2 films: 12% off on 3 values (mark 20%). This met our marks.", "That polarisation, against √3 times the remanent one of (111) HfO2 films with Ce, Y or Zr: 2.1 times as large on 5 values (mark 20%); the changes are 46% off; 2 of 2 go the right way. This missed our marks. A remanent value counts only the part of a film that is polar and switches.", "The steepest slope of a uniform reversal's energy against its polarisation, on the route where it's least, against the coercive fields along c of (111) HfO2 films with Ce, Y or Zr: 7.7 times as large on 5 values (mark 50%). This missed our marks. Films switch by nuclei and moving walls.", "Barriers have no measured values. Other dopants weren't checked, nor the effects of vacancies or strain.", "VASP's r²SCAN+rVV10 differs by 4% on 22 barriers (of 74 meV per formula unit on average).", "In undoped crystals, on 24 barriers (of 106 meV per formula unit on average), the differences from the RPA are 5% for r²SCAN+rVV10, 7% for r²SCAN, 5% for PBEsol, 9% for LDA and 12% for HSE06.", "The free path is searched twice, the second time harder, and the lower sound one is kept. ", "Our DFT code warns that the Berry phases' mesh is coarse, but 2×2×4 k-points changed 15 polarisations by 0.3% at most.", "Another quasi-random arrangement of the dopants changed 48 uniform barriers by 11% on average, and 37 meV per formula unit at most."], "doubts": ["Some of these results are doubtful; see the notes after them."], "starting_state": {"r²SCAN+rVV10": {"a_b_c_A": [5.298, 5.069, 5.099], "volume_per_cation_site_A3": 34.23, "by_element": {"Sb": {"coordination": 4.9, "bond_A": 2.164, "bader_charge_e": 2.02}, "Zr": {"coordination": 6.6, "bond_A": 2.144, "bader_charge_e": 2.69}, "O": {"coordination": 3.4, "bond_A": 2.144, "bader_charge_e": -1.34}}, "mean_anion_shifts_from_fluorite_A": {"tetragonal_along_a": 0.359, "polar_along_c": 0.273, "antipolar_along_c": 0.288}}, "gap_eV": {"r²SCAN+rVV10": 2.53, "HSE06": 3.25}}, "uniform_reversal": {"by the tetragonal structure": {"motion": "The threefold oxygens go back through their fluorite sites, and the same layers end polar.", "barrier_meV_per_formula_unit": {"r²SCAN+rVV10": 41.1, "r²SCAN": 42.6, "PBEsol": 40.7, "HSE06": 38.2}, "polarisation_uC_per_cm2": {"r²SCAN+rVV10": 45.0, "r²SCAN": 42.8, "PBEsol": 46.3, "LDA": 48.3}, "steepest_slope_as_a_field_there_and_back_MV_per_cm": {"r²SCAN+rVV10": [13.9, 5.7], "r²SCAN": [16.3, 6.5], "PBEsol": [13.5, 5.4]}, "reversed_state's_energy_meV_per_formula_unit": {"r²SCAN+rVV10": 34.0, "r²SCAN": 32.0, "PBEsol": 32.3, "LDA": 33.7}, "no_field": "In LDA the band takes another way, or is too irregular for one.", "r²SCAN+rVV10": {"tetragonal_minimum": "yes", "anions'_mean_travel_against_the_cations_A": 0.497, "effective_charge_of_an_anion_over_that_travel_e": -1.97, "images": {"charge_switched_uC_per_cm2": [0.0, 6.5, 13.6, 22.7, 28.5, 36.3, 46.8, 56.7, 65.6, 74.8, 79.5, 84.7, 90.1], "energy_meV_per_formula_unit": [0.0, 8.9, 28.6, 37.3, 34.4, 25.5, 18.3, 24.7, 35.7, 41.2, 40.0, 36.4, 34.0], "largest_force_left_eV_per_A": 0.07}}, "top": {"r²SCAN+rVV10": {"a_b_c_A": [5.269, 5.105, 5.107], "volume_per_cation_site_A3": 34.34, "by_element": {"Sb": {"coordination": 4.3, "bond_A": 2.119, "bader_charge_e": 2.01}, "Zr": {"coordination": 6.3, "bond_A": 2.135, "bader_charge_e": 2.69}, "O": {"coordination": 3.2, "bond_A": 2.136, "bader_charge_e": -1.34}}, "mean_anion_shifts_from_fluorite_A": {"tetragonal_along_a": 0.316, "polar_along_c": -0.134, "antipolar_along_c": -0.12}}, "gap_eV": {"r²SCAN+rVV10": 2.8, "HSE06": 3.55}}}, "with the layers changing roles": {"motion": "The spacer layers turn polar as the polar ones turn into spacers. Halfway is the Pbcn structure, or the tetragonal one where the antipolar shift vanishes.", "barrier_meV_per_formula_unit": {"r²SCAN+rVV10": 50.6, "r²SCAN": 48.8, "PBEsol": 45.8, "LDA": 43.1, "HSE06": 48.3}, "polarisation_uC_per_cm2": {"r²SCAN+rVV10": 46.6, "r²SCAN": 43.8, "PBEsol": 46.8, "LDA": 48.8}, "steepest_slope_as_a_field_there_and_back_MV_per_cm": {"r²SCAN+rVV10": [11.9, 8.1], "r²SCAN": [11.0, 8.4], "PBEsol": [11.1, 7.7], "LDA": [10.8, 7.0]}, "reversed_state's_energy_meV_per_formula_unit": {"r²SCAN+rVV10": 24.6, "r²SCAN": 22.5, "PBEsol": 22.8, "LDA": 24.8}, "antipolar_shift_near_halfway_A": {"r²SCAN+rVV10": 0.02, "r²SCAN": 0.04, "PBEsol": 0.03, "LDA": 0.04}, "r²SCAN+rVV10": {"anions'_mean_travel_against_the_cations_A": 0.527, "effective_charge_of_an_anion_over_that_travel_e": -1.92, "images": {"charge_switched_uC_per_cm2": [0.0, 6.0, 11.0, 15.3, 20.4, 25.9, 29.1, 42.5, 58.0, 68.8, 76.8, 84.7, 93.1], "energy_meV_per_formula_unit": [0.0, 6.4, 18.0, 28.9, 38.7, 44.2, 44.7, 37.6, 43.8, 50.5, 45.3, 32.3, 24.6], "largest_force_left_eV_per_A": 0.06}}, "top": {"r²SCAN+rVV10": {"a_b_c_A": [5.254, 5.109, 5.111], "volume_per_cation_site_A3": 34.3, "by_element": {"Sb": {"coordination": 5.1, "bond_A": 2.175, "bader_charge_e": 2.05}, "Zr": {"coordination": 6.3, "bond_A": 2.138, "bader_charge_e": 2.69}, "O": {"coordination": 3.2, "bond_A": 2.14, "bader_charge_e": -1.35}}, "mean_anion_shifts_from_fluorite_A": {"tetragonal_along_a": 0.299, "polar_along_c": -0.106, "antipolar_along_c": 0.105}}, "gap_eV": {"r²SCAN+rVV10": 2.59, "HSE06": 3.35}}}, "across the cation planes": {"motion": "The threefold oxygens go on through a plane of cations, by the Pbcm structure. That moves charge the opposite way to the other two routes.", "barrier_meV_per_formula_unit": {"r²SCAN+rVV10": 131.3, "r²SCAN": 143.0, "PBEsol": 132.2, "LDA": 128.8, "HSE06": 162.2}, "polarisation_uC_per_cm2": {"r²SCAN+rVV10": 68.4, "r²SCAN": 69.8, "PBEsol": 68.0, "LDA": 67.8}, "steepest_slope_as_a_field_there_and_back_MV_per_cm": {"r²SCAN+rVV10": [13.1, 13.6], "r²SCAN": [13.9, 14.6], "PBEsol": [13.6, 14.7], "LDA": [13.4, 14.1]}, "reversed_state's_energy_meV_per_formula_unit": {"r²SCAN+rVV10": 0.3, "r²SCAN": -0.5, "PBEsol": -0.1, "LDA": 0.3}, "r²SCAN+rVV10": {"anions'_mean_travel_against_the_cations_A": 0.715, "effective_charge_of_an_anion_over_that_travel_e": -2.08, "images": {"charge_switched_uC_per_cm2": [0.0, 8.0, 19.3, 33.8, 50.8, 69.5, 87.5, 103.8, 117.9, 128.9, 136.9], "energy_meV_per_formula_unit": [0.0, 7.9, 32.9, 72.1, 113.3, 131.2, 114.4, 74.9, 34.1, 8.2, 0.3], "largest_force_left_eV_per_A": 0.03}}, "top": {"r²SCAN+rVV10": {"a_b_c_A": [5.313, 5.014, 5.02], "volume_per_cation_site_A3": 33.43, "by_element": {"Sb": {"coordination": 5.1, "bond_A": 2.19, "bader_charge_e": 2.02}, "Zr": {"coordination": 6.1, "bond_A": 2.128, "bader_charge_e": 2.67}, "O": {"coordination": 3.1, "bond_A": 2.118, "bader_charge_e": -1.34}}, "mean_anion_shifts_from_fluorite_A": {"tetragonal_along_a": 0.362, "polar_along_c": 0.627, "antipolar_along_c": 0.63}}, "gap_eV": {"r²SCAN+rVV10": 2.57, "HSE06": 3.3}}}}, "easiest_uniform_route": {"r²SCAN+rVV10": "by the tetragonal structure", "r²SCAN": "by the tetragonal structure", "PBEsol": "by the tetragonal structure", "HSE06": "by the tetragonal structure"}, "lowest_free_path_found": {"search": "PET-MAD relaxed 14 paths, towards 3 reversed states. The one that was kept, by its r²SCAN+rVV10 top, began as the route by the tetragonal structure, taken as a moving front. It has 3 high summits in PET-MAD, of which r²SCAN+rVV10 refined 1.", "barrier_meV_per_formula_unit": {"r²SCAN+rVV10": 34.8, "r²SCAN": 34.0, "PBEsol": 32.8, "HSE06": 33.1}, "r²SCAN+rVV10": {"barrier_eV_per_cell": 1.11, "barrier_over_the_lowest_uniform_one": 0.85, "rows_of_oxygen_at_the_top": {"under a fifth of the way": 4, "on their way": 4, "over four fifths of the way": 0}}, "top": {"r²SCAN+rVV10": {"a_b_c_A": [5.263, 5.096, 5.112], "volume_per_cation_site_A3": 34.28, "by_element": {"Sb": {"coordination": 4.8, "bond_A": 2.159, "bader_charge_e": 2.01}, "Zr": {"coordination": 6.4, "bond_A": 2.138, "bader_charge_e": 2.69}, "O": {"coordination": 3.2, "bond_A": 2.139, "bader_charge_e": -1.34}}, "mean_anion_shifts_from_fluorite_A": {"tetragonal_along_a": 0.318, "polar_along_c": 0.152, "antipolar_along_c": 0.13}}, "gap_eV": {"r²SCAN+rVV10": 2.86, "HSE06": 3.6}}}, "changes": {"from": "ZrO2, stress-free", "the barrier to uniform reversal by the tetragonal structure, in meV per formula unit": {"r²SCAN+rVV10": -1.1, "r²SCAN": 1.8, "PBEsol": -0.8, "HSE06": -2.9, "methods_agree_on_the_sign": "too close to tell among these, but there is no value in LDA"}, "the barrier to uniform reversal with the layers changing roles, in meV per formula unit": "Not compared, as the two cases' bands pass by different structures halfway.", "the barrier to uniform reversal across the cation planes, in meV per formula unit": {"r²SCAN+rVV10": 2.2, "r²SCAN": 0.6, "PBEsol": -2.6, "LDA": -1.9, "HSE06": -1.6, "methods_agree_on_the_sign": "no"}, "the barrier on the lowest free path found, in meV per formula unit": {"r²SCAN+rVV10": -7.4, "r²SCAN": -6.8, "PBEsol": -8.8, "HSE06": -7.8, "methods_agree_on_the_sign": "yes among these, but there is no value in LDA", "note": "The two paths differ in kind, as only one has its rows in step at its top."}, "the polarisation that reverses by the tetragonal structure, in μC/cm²": {"r²SCAN+rVV10": -8.7, "r²SCAN": -8.9, "PBEsol": -8.2, "LDA": -8.1, "methods_agree_on_the_sign": "yes"}, "the polarisation that reverses across the cation planes, in μC/cm²": {"r²SCAN+rVV10": 1.9, "r²SCAN": 2.0, "PBEsol": 1.8, "LDA": 1.7, "methods_agree_on_the_sign": "yes"}}, "r²SCAN+rVV10_structure_at_the_top_by_the_tetragonal_structure": {"cell_A": [[10.538, 0.0, 0.0], [0.0, 10.21, 0.0], [0.0, 0.0, 10.214]], "fractional_positions": {"Sb": "0.9773 0.9853 0.0103; 0.2608 0.4915 0.2771", "Zr": "0.9915 0.0051 0.5316; 0.0094 0.2449 0.2697; 0.0060 0.2463 0.7813; 0.9897 0.5145 0.0320; 0.9907 0.5013 0.5206; 0.0024 0.7563 0.2751; 0.0209 0.7312 0.7680; 0.2545 0.0069 0.2718; 0.2612 0.0025 0.7797; 0.2428 0.2484 0.0240; 0.2331 0.2423 0.5326; 0.2638 0.5045 0.7796; 0.2466 0.7489 0.0269; 0.2381 0.7486 0.5213; 0.4954 0.0042 0.0284; 0.4847 0.0080 0.5249; 0.5088 0.2459 0.2760; 0.5060 0.2506 0.7756; 0.4919 0.5076 0.0305; 0.4898 0.5089 0.5279; 0.5066 0.7439 0.2850; 0.5138 0.7467 0.7773; 0.7559 0.0022 0.2794; 0.7430 0.0139 0.7661; 0.7413 0.2485 0.0238; 0.7412 0.2507 0.5228; 0.7582 0.5036 0.2804; 0.7639 0.5109 0.7790; 0.7343 0.7415 0.0371; 0.7474 0.7514 0.5294", "O": "0.1616 0.1492 0.1704; 0.0991 0.1140 0.4052; 0.1389 0.1125 0.6602; 0.1003 0.1127 0.9160; 0.0860 0.3706 0.1182; 0.1593 0.3520 0.3786; 0.0726 0.3508 0.6200; 0.1718 0.3442 0.8589; 0.1200 0.6508 0.1371; 0.0925 0.6333 0.4097; 0.1470 0.6164 0.6518; 0.1141 0.6022 0.8944; 0.0896 0.9022 0.1421; 0.1635 0.8616 0.3739; 0.0855 0.8574 0.6250; 0.1632 0.8520 0.8715; 0.4032 0.1337 0.1496; 0.3520 0.1403 0.4019; 0.3890 0.1367 0.6523; 0.3542 0.1334 0.9009; 0.3420 0.3909 0.1189; 0.4171 0.3999 0.3682; 0.3265 0.3969 0.6172; 0.4180 0.3971 0.8727; 0.3961 0.6454 0.1443; 0.3655 0.6465 0.4087; 0.3991 0.6344 0.6571; 0.3604 0.6377 0.9010; 0.3336 0.9000 0.1181; 0.4145 0.8998 0.3707; 0.3341 0.8940 0.6241; 0.4208 0.8932 0.8735; 0.6520 0.1128 0.1452; 0.6034 0.1137 0.3961; 0.6373 0.1237 0.6437; 0.6005 0.1202 0.8957; 0.5859 0.3555 0.1232; 0.6627 0.3573 0.3748; 0.5785 0.3615 0.6243; 0.6685 0.3638 0.8740; 0.6371 0.6098 0.1537; 0.6089 0.6148 0.4032; 0.6491 0.6248 0.6530; 0.6119 0.6197 0.9027; 0.5848 0.8572 0.1298; 0.6618 0.8589 0.3819; 0.5904 0.8721 0.6346; 0.6803 0.8676 0.8860; 0.9065 0.1219 0.1337; 0.8521 0.1415 0.3869; 0.8881 0.1361 0.6414; 0.8464 0.1450 0.8818; 0.8370 0.3852 0.1275; 0.9139 0.3943 0.3715; 0.8254 0.3975 0.6223; 0.9202 0.4048 0.8715; 0.8820 0.6292 0.1557; 0.8507 0.6360 0.4016; 0.8988 0.6298 0.6490; 0.8655 0.6576 0.8992; 0.8375 0.8734 0.1447; 0.9055 0.8914 0.3918; 0.8441 0.8837 0.6520"}}, "notes_on_the_results": {"doubts": ["The single point of the polar phase gave no value in VASP.", "In LDA the band by the tetragonal structure settled on another way than in r²SCAN+rVV10, so its top (43.1 meV per formula unit) isn't counted as this route's barrier.", "The single point of the top of the route by the tetragonal structure gave no value in VASP.", "The single point of the top of the route with the layers changing roles gave no value in VASP.", "The single point of the top of the route across the cation planes gave no value in VASP.", "The structure found as the free path's top lies no higher than an end of its path in LDA (26.4 meV per formula unit), so it's no top there, and isn't given as a barrier.", "The single point of the free path's top gave no value in VASP."]}, "run_times": ["tighter r²SCAN+rVV10 relaxations of the phases in our DFT code, 12 runs (95 atoms): 59 to 539 s each on 8 vCPUs (AMD EPYC, Intel Xeon).", "one route's r²SCAN+rVV10 relaxations and elastic bands in our DFT code, with starts and steps from PET-MAD, 3 runs (95 atoms): 2,432 to 4,189 s each on 8 vCPUs (Intel Xeon).", "a search for paths with PET-MAD, and its r²SCAN+rVV10 saddles in our DFT code, 2 runs (95 atoms): 1,367 to 1,675 s each on 16 vCPUs (AMD EPYC, Intel Xeon).", "r²SCAN+rVV10 single points in our DFT code, with a search for lower electronic states and Bader charges (95 atoms): 2,042 s on 8 vCPUs (Intel Xeon).", "the phases, bands and saddle relaxed again in r²SCAN, in our DFT code, with steps from PET-MAD (95 atoms): 1,804 s on 8 vCPUs (Intel Xeon).", "tighter r²SCAN relaxations of the phases in our DFT code (95 atoms): 315 s on 8 vCPUs (Intel Xeon).", "r²SCAN single points in our DFT code, with a search for lower electronic states (95 atoms): 534 s on 8 vCPUs (AMD EPYC).", "the phases, bands and saddle relaxed again in PBEsol, in our DFT code, with steps from PET-MAD (95 atoms): 2,152 s on 8 vCPUs (Intel Xeon).", "tighter PBEsol relaxations of the phases in our DFT code (95 atoms): 146 s on 8 vCPUs (AMD EPYC).", "PBEsol single points in our DFT code, with a search for lower electronic states (95 atoms): 142 s on 8 vCPUs (AMD EPYC).", "the phases, bands and saddle relaxed again in LDA, in our DFT code, with steps from PET-MAD (95 atoms): 1,916 s on 8 vCPUs (AMD EPYC).", "tighter LDA relaxations of the phases in our DFT code (95 atoms): 268 s on 8 vCPUs (Intel Xeon).", "LDA single points in our DFT code, with a search for lower electronic states (95 atoms): 162 s on 8 vCPUs (Intel Xeon).", "HSE06 single points in our DFT code, with a search for lower electronic states (95 atoms): 1,998 s on 16 vCPUs (Intel Xeon).", "r²SCAN+rVV10 single points in our DFT code, with a search for lower electronic states and Berry phases (95 atoms): 1,131 s on 16 vCPUs (Intel Xeon 6975P-C).", "r²SCAN single points in our DFT code, with a search for lower electronic states and Berry phases (95 atoms): 2,291 s on 8 vCPUs (Intel Xeon).", "PBEsol single points in our DFT code, with a search for lower electronic states and Berry phases (95 atoms): 603 s on 8 vCPUs (AMD EPYC).", "LDA single points in our DFT code, with a search for lower electronic states and Berry phases (95 atoms): 574 s on 8 vCPUs (Intel Xeon).", "r²SCAN+rVV10 single points in our DFT code, with a search for lower electronic states, 2 runs (95 atoms): 83 to 127 s each on 16 vCPUs (AMD EPYC, Intel Xeon).", "HSE06 single points in our DFT code, with a search for lower electronic states (95 atoms): 13 s on one H100."]}